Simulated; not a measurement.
{"formula": "YPTeS3", "space_group": "P-1", "property": "relaxed structure and formation energy", "method": {"name": "r²SCAN+rVV10", "program": "dft", "known_error": "On layered crystals in our tests, it missed measured formation enthalpies by 0.08 eV per atom and volumes by 1.9% on average. Its competing phases and elements may have used any of our builds. Put on one zero, their energies agreed within 0.13 meV per atom in nine of ten, but about one magnetic run in fifty ended in another state."}, "notes": ["The values with spin–orbit coupling rest on a further run, with no atom moved. All the others leave it out.", "The hull is built from a list of measured and predicted phases of these elements, in the same method. Most of those were relaxed by a learned potential and then loosely by DFT, which in a few left the potential's cell as it was.", "In our tests the cohesive energies of 22 transition metals missed by 0.4 eV per atom on average, and a compound carries its elements' errors in proportion.", "A label such as S1 counts that element's sites, in the structure's order.", "The formation energy is relative to hcp Y (ferromagnetic in r²SCAN+rVV10, unlike the real metal; the moments lower that metal by about 40 meV per Y atom), black P (measured enthalpies usually start from red P or else from white P, which lies higher), trigonal Te and orthorhombic S₈.", "Our list of phases has no other structure of this formula, so none was compared.", "Without spin–orbit coupling, a narrow gap in r²SCAN+rVV10 of a compound of Sb, Te, Hg or Tl can be too wide as well as too narrow."], "values": {"formation_energy_eV_per_atom": -1.042, "energy_above_hull_meV_per_atom": 104, "cohesive_energy_eV_per_atom": 4.31, "band_gap_eV": 1.07, "gap_is_direct": false, "least_direct_gap_eV": 1.18, "density_g_per_cm3": 3.56, "volume_Å3_per_atom": 26.73, "magnetic_order": "none", "formation_energy_with_spin_orbit_eV_per_atom": -1.041, "band_gap_with_spin_orbit_eV": 1.06, "least_direct_gap_with_spin_orbit_eV": 1.16, "dimensions_of_bonding": 2, "is_polar": false, "nearest_neighbours_Å": {"P–S": 2.07, "P–Te": 2.4, "Y–S": 2.81}, "neighbours": {"Y": "6 S at 2.81 to 2.89 Å and 1 Te at 3.04 Å", "P": "3 S at 2.07 Å and 1 Te at 2.40 Å", "Te": "1 P at 2.40 Å and 1 Y at 3.04 Å", "S1": "1 P at 2.07 Å and 2 Y at 2.81 and 2.85 Å", "S2": "1 P at 2.07 Å and 2 Y at 2.82 and 2.84 Å", "S3": "1 P at 2.07 Å and 2 Y at 2.81 and 2.89 Å"}, "lowest_mixture_of_other_formulas": [{"formula": "YPS4", "space_group": "I4_1/acd", "share_of_atoms": 0.6, "formation_energy_eV_per_atom": -1.235, "structure_is_from": "the Materials Project"}, {"formula": "Y2S3", "space_group": "Pnma", "share_of_atoms": 0.167, "formation_energy_eV_per_atom": -2.427, "structure_is_from": "the Materials Project"}, {"formula": "Te", "share_of_atoms": 0.167}, {"formula": "P", "share_of_atoms": 0.067}], "energy_above_that_mixture_meV_per_atom": 104}, "structure": {"cell": {"a": 6.617, "b": 6.625, "c": 7.436, "alpha": 87.25, "beta": 86.16, "gamma": 80.77}, "sites": [["Y", "2i", 0.2035, 0.2022, 0.0548], ["P", "2i", 0.305, 0.7577, 0.8054], ["Te", "2i", 0.3974, 0.2755, 0.3997], ["S", "2i", 0.0886, 0.0142, 0.7557], ["S", "2i", 0.1291, 0.5269, 0.7919], ["S", "2i", 0.3881, 0.7768, 0.067]], "relaxed_in": "r²SCAN+rVV10", "before_relaxation": {"source": "a calculated one from the Open Quantum Materials Database", "space_group": "P-1", "cell": {"a": 6.637, "b": 6.639, "c": 7.716, "alpha": 88.38, "beta": 85.88, "gamma": 80.93}, "sites": [["Y", "2i", 0.2027, 0.2052, 0.0529], ["P", "2i", 0.3047, 0.7549, 0.8082], ["Te", "2i", 0.3937, 0.2773, 0.3903], ["S", "2i", 0.0866, 0.0096, 0.7626], ["S", "2i", 0.1307, 0.5207, 0.7945], ["S", "2i", 0.386, 0.7789, 0.0615]]}}, "notes_on_the_results": {"notes": ["DFT reaches this structure both by itself and after a learned potential has taken the relaxation's first steps. No distortion of lower symmetry was looked for, except any that an order of spins or orbitals brings, so the crystal may be unstable against one.", "Through its 6 S, Y shares edges with 3 Y and 2 P, and corners with 2 P. Through its 3 S, P shares edges with 2 Y, and corners with 2 Y. That count leaves out Te.", "The strongest bonds, judged by their lengths, form layers, and the shortest contact between those is Te–S at 3.64 Å.", "The Y₂S₃ in the mixture lies 10 meV per atom below a measured form, which is in space group P2_1/m (COD 4030479).", "No moments survive from a start with parallel spins.", "The band gap is indirect, from the zone-boundary point k = (0.5, 0, 0.5) to a point near k = (0.08, 0.01, 0.32). The least direct gap lies at a point near k = (0.17, −0.03, 0.42). Here k is in the reciprocal axes of the conventional cell."]}, "run_times": {"relaxation_and_ground_state": ["The learned potential PET-MAD, first guess at the structure, which DFT may not use (12 atoms): 16 s on 4 vCPUs (AMD EPYC).", "r²SCAN+rVV10 single point, 2 runs (12 atoms, 32 k-points, spin-polarised): 8 s each on 16 vCPUs (AMD EPYC).", "r²SCAN+rVV10 single point (12 atoms, 3×3×3 k-mesh): 11 s on 4 vCPUs (AMD EPYC).", "r²SCAN+rVV10 relaxation, 5 runs (12 atoms): from 8 s (3×3×3 k-mesh, 6 steps) to 13 s (32 k-points, 9 steps) on 16 vCPUs (AMD EPYC), summing to 53 s.", "r²SCAN+rVV10 single point with band energies, 3 runs (12 atoms, 36 k-points): from 8 s (bands at 45 k-points) to 14 s (bands at 132 k-points) on 16 vCPUs (AMD EPYC), summing to 32 s.", "r²SCAN+rVV10+SOC single point with band energies (12 atoms, 3×3×3 k-mesh, bands at 15 k-points): 11 s on 16 vCPUs (AMD EPYC).", "Together these used 32 vCPU-minutes."]}}